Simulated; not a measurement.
{"formula": "La8ZnGa2", "space_group": "C2/m", "property": "orbital make-up of the electronic states", "method": {"name": "r²SCAN, with Löwdin's projections of the states", "program": "our DFT code", "known_error": "In our tests on 61 crystals, our DFT code and VASP agreed within 0.05 eV on a centre and 1 point on a share nine times in ten, but another choice of orbitals often changes a share by 10 to 60% of itself, and typically moves a centre by 0.1 eV, or by 0.3 for an early metal's d and 0.7 for a metal's p."}, "notes": ["Our DFT code projects the states on free atoms' orbitals, made orthogonal by Löwdin's method, and our own script averages over energy, so counts and shares are approximate.", "A shell's centre is the mean energy of the middle 80% of its filled states, over all its element's atoms, and its marks are the means around their 10% and 90% points. Its count includes its share of the bonds, so a formally empty shell has one too.", "In our tests against measurement (in arXiv:1505.05245 and arXiv:2007.11150), r²SCAN put the d states of Zn and Cd 1.6 to 3.2 eV too high.", "Energies are from the Fermi level, and states are counted down to −12 eV, or −17 for La 5d, Zn 3d, Ga 4s and Ga 4p. A shell may have gaps between its marks, so its centre is a mean and needn't be a level. Weight in a distant band can pull a mark far out, and the centre too.", "Densities of states are of both spins, and are converged to about 5%, except beside narrow peaks and in dips. Those at the Fermi level are averaged over about 0.1 eV, so beside a steep edge they take in its tail.", "The rest of the states lies in shells that aren't named, such as most elements' outer s, or in no orbital, as between the atoms. Most metals' empty p shells aren't projected on, so their neighbours' counts and shares take in part of that weight.", "The d shell of La is wide enough to take in part of the neighbours' states, so its weight in the filled states and at the Fermi level can be too high.", "The f shell of La is empty in the free atom, so its count is mixed in from other states, and its weight in the filled states and at the Fermi level depends much on the projection."], "values": {"filled_shells": {"La 5d": {"electrons_per_atom": 2.3, "centre_eV": -1.16, "lower_mark_eV": -3.6, "upper_mark_eV": -0.2}, "La 4f": {"electrons_per_atom": 0.1, "centre_eV": -0.76, "lower_mark_eV": -2.5, "upper_mark_eV": -0.1}, "Zn 3d": {"electrons_per_atom": 9.9, "centre_eV": -7.16, "lower_mark_eV": -7.2, "upper_mark_eV": -7.1}, "Ga 4s": {"electrons_per_atom": 1.2, "centre_eV": -5.85, "lower_mark_eV": -6.1, "upper_mark_eV": -5.3}, "Ga 4p": {"electrons_per_atom": 2.1, "centre_eV": -1.38, "lower_mark_eV": -2.1, "upper_mark_eV": -0.4}}, "states_at_the_fermi_level_per_eV_per_atom": 0.95, "mean_states_per_eV_per_atom_in_ranges_from_the_fermi_level": {"−1.5 to 0 eV": 1.09, "−0.3 to 0 eV": 1.14, "0 to 0.3 eV": 1.0, "0 to 1.5 eV": 1.41}, "shares_at_the_fermi_level_percent": {"La 5d": 74, "La 4f": 8, "Ga 4p": 6, "Ga 4s": 1, "the rest": 11}, "states_at_the_fermi_level_per_eV_per_atom_of_its_element": {"La 5d": 0.97, "La 4f": 0.11, "Zn 3d": 0.016, "Ga 4s": 0.03, "Ga 4p": 0.34}}, "structure": {"cell": {"a": 19.282, "b": 5.15, "c": 7.217, "beta": 108.94}, "sites": [["La", "4i", 0.0875, 0, 0.4635], ["La", "4i", 0.1628, 0, 0.9762], ["La", "4i", 0.296, 0, 0.6843], ["La", "4i", 0.4871, 0, 0.2309], ["Zn", "2a", 0, 0, 0], ["Ga", "4i", 0.3245, 0, 0.2794]], "relaxed_in": "r²SCAN", "starting_structure": "a calculated one from the Alexandria database"}, "ground_state": {"method": "r²SCAN", "program": "our DFT code", "energy_above_hull_meV_per_atom": 28, "magnetic_order": "none"}, "notes_on_the_results": {"notes": ["Within 1.5 eV of the Fermi level the density of states, per eV and atom and averaged over about 0.1 eV, is highest (2.34) at the upper end of that range. Within 1.5 eV of the Fermi level it is lowest (0.81) at −0.40 eV."]}, "run_times": {"this_property": ["Our DFT code, r²SCAN single point with density of states (11 atoms, 245 k-points, 1,690-point k-mesh for the density of states): 1.8 min on 16 vCPUs (AMD EPYC)."]}}